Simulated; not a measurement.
{"formula": "MnCo2Al4", "space_group": "R-3m", "property": "electric field gradients and quadrupole couplings", "method": {"name": "r²SCAN", "program": "dft", "known_error": "In our tests on 74 crystals, none a known magnet or with a U, 83 quadrupole couplings lay typically 10% from the measured ones, but small ones can be far off, and in four salts with nearly degenerate d orbitals Fe's Mössbauer splittings were mostly 1.6 to 3 times too large."}, "notes": ["The gradients are for atoms at rest. Vzz is the tensor's principal value of largest size. A coupling is the size of eQVzz/h, for the isotope's tabulated quadrupole moment Q (Stone, IAEA, INDC(NDS)-0833, 2021). A site's number counts its element's sites in the structure's order.", "The gradients are those of the magnetic state, whose order, uneven filling of the orbitals or slight distortion can give a site a gradient or an asymmetry that the structure's symmetry forbids. Where it makes a site's atoms differ, the largest is given. An NQR line leaves out the hyperfine field of that order, which would split it.", "The remaining notes are on the crystal's structure and ground state.", "r²SCAN puts the magnetic metals Cr, Fe and Co too low in energy beside many of their compounds, so one that has been made can seem unstable, most of all where that element is among its competing phases.", "r²SCAN can give a metal moments that are too large, or that the real one lacks, and can choose the wrong order."], "caution": "Some of these results are doubtful; see the notes after them.", "values": {"sites": {"Mn": {"Vzz_1e21_V_per_m2": 0.11, "asymmetry": 0.0, "isotope": "55Mn", "quadrupole_coupling_size_MHz": 0.891, "highest_NQR_line_MHz": 0.267}, "Co": {"Vzz_1e21_V_per_m2": 1.06, "asymmetry": 0.0, "isotope": "59Co", "quadrupole_coupling_size_MHz": 10.8, "highest_NQR_line_MHz": 2.31}, "Al1": {"Vzz_1e21_V_per_m2": -2.2, "asymmetry": 0.0, "Vzz_axis": "along c (along its bonds to Co and Mn)", "isotope": "27Al", "quadrupole_coupling_size_MHz": 7.79, "highest_NQR_line_MHz": 2.34}, "Al2": {"Vzz_1e21_V_per_m2": 3.01, "asymmetry": 0.0, "Vzz_axis": "along c (towards a neighbouring Co)", "isotope": "27Al", "quadrupole_coupling_size_MHz": 10.7, "highest_NQR_line_MHz": 3.2}}}, "structure": {"cell": {"a": 4.072, "c": 19.347}, "sites": [["Mn", "3a", 0, 0, 0], ["Co", "6c", 0, 0, 0.2584], ["Al", "6c", 0, 0, 0.1326], ["Al", "6c", 0, 0, 0.3897]], "relaxed_in": "r²SCAN", "starting_structure": "a calculated one from the Alexandria database"}, "ground_state": {"method": "r²SCAN", "program": "dft", "energy_above_hull_meV_per_atom": 21, "magnetic_order": "antiferromagnetic"}, "notes_on_the_results": {"notes": ["By Löwdin's projections, Al1's p orbital along the axis of Vzz holds 0.86 electrons, and the two across it 0.72 each on average; Al2's p orbital along the axis of Vzz holds 0.70 electrons, and the two across it 0.85 each on average. These counts move charge from anions to cations, so they compare only between sites with like neighbours, and to about 0.03 electron. In our tests an imbalance of under 0.2 electron followed the gradient poorly.", "At Mn and Co, a coarser mesh of k-points may change the gradient by up to a quarter, or by 0.04 × 10²¹ V/m² where it is small."]}, "run_times": {"this_property": ["r²SCAN single point with electric field gradients, 2 runs (14 atoms, spin-polarised): 9 s (675 k-points) and 18 s (1,024 k-points) on 16 vCPUs (AMD EPYC).", "r²SCAN single point (14 atoms, 675 k-points, spin-polarised): 13 s on 16 vCPUs (AMD EPYC).", "Together these used 11 vCPU-minutes."]}}